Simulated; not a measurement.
{"step": "Ta(NH2)F4* → Ta(HF)(NH)F3*", "face": "ε-TaN(10-11)", "about": "Part of a network of reactions for the thermal atomic layer deposition of TaN on itself. The slab was cut from the crystal at rev-vdW-DF2's lattice (a = 5.210, c = 2.913 Å), and is 9.2 Å thick, with its lowest 58% of atoms held and N outermost. In rev-vdW-DF2 it had the lowest surface energy of 12 endings with the film's own formula, of 4 low-index faces that aren't polar, each in its smallest cell. In rev-vdW-DF2's tests of this slab with Cl, CO and an adatom, a finer k-mesh than the energies' moved an energy of adsorption by up to 0.02 eV (0.7%), a wider cell (where the site was the same) by 0.006 eV (0.3%), and more held layers by 0.03 eV (1.1%), where the percentages are of those energies' mean size. Vibrations are taken on a rigid slab, so by the reduced mass the stretch of a bond to one of its N, other than H's, can be a quarter or more too low. The film is taken to be this form of the crystal, though it may grow in another, or be amorphous.", "method": "Plane-wave PAW DFT in our DFT code. rev-vdW-DF2 made the structures and vibrations, from starts that learned potentials proposed, and r²SCAN+rVV10, optB88-vdW and RPBE are single points on those structures. optB88-vdW is close kin to rev-vdW-DF2, so their agreement shows little, and RPBE has no dispersion, so it binds large fragments too weakly. A star marks what is adsorbed. Each fragment is alone in its cell on a clean face, where a film that grows is crowded and rough. Energies are electronic, with no zero-point energy unless they say so. The slab is Ta48N48, with its lowest 56 atoms held, in a cell of 1.12 nm² by 25 Å, with a dipole correction. Its k-mesh is 2×2 shifted for structures and 3×3 shifted for energies, which are extrapolated from a Gaussian smearing of 0.2 eV. Each energy had a search for lower electronic states. rev-vdW-DF2's also tested for a magnet, and the other methods have spin only where it found one. Wavenumbers are with the slab held still, so by the reduced mass the stretch of a bond to one of its atoms is too low, by up to about half where that atom is much the lighter. Reactants and products are each at their lowest found, and apart, from runs that aren't among those timed here. Atoms count as bonded within 1.22 times the sum of their covalent radii plus 0.1 Å, and hollows of different stacking aren't told apart.", "search": "The learned potential PET-MAD began 18 scans and 40 guesses with the bonds half made, and refined the lowest, which it also tried at 24 other places. Another learned potential climbed from 32 copies of the lowest tops. DFT tried 4 of the lowest paths, and a lower one may exist. Moves between sites and conformers are taken to be faster than the step. One calculator jumped between all these structures, which is the likely cause of any warning on its trajectory's energy.", "known_errors": ["Against 15 barriers of small molecules on Ru, Rh, Ir and NiAl, derived from measurements (three are those of functionals that match molecular beams, one of them RPBE), the mean absolute error was 0.41 eV (46% of the mean size) in rev-vdW-DF2, 0.50 (55%) in r²SCAN+rVV10, 0.35 (39%) in optB88-vdW and 0.16 (18%) in RPBE. On average rev-vdW-DF2 put the 7 from the gas 0.56 eV (77%) too low, the 5 splittings on the surface 0.29 eV (31%) too low and the 3 recombinations 0.28 eV (22%) too high. In rev-vdW-DF2, 29 differences between them of over 0.2 eV (0.87 on average) were 58% off, and 86% had the right sign. So rev-vdW-DF2 missed our pass mark (0.2 eV and 25%, with differences under 50% off and 85% right in sign). RPBE met it. Trends between faces are barely tested. No measured case had a halogen, a precursor or a large ligand, or was on Mo or a silicide.", "In all 26 whole reactions that were checked against tabulated enthalpies (of metal halides, carbonyls and RuO₄), all four methods put the way from the gaseous precursor to the film too far uphill, by a mean 1.6 to 1.9 eV a molecule (47% to 57% of the mean size). Their spread doesn't show this error, and how it's shared among the steps is unknown.", "A random 162 steps were searched again on PET-MAD alone, about three times as hard and from another seed. In rev-vdW-DF2 its top was over 0.1 eV lower (about 14% of a typical barrier) in 24, and that much higher in 11. Only 10 of the lower ones were converged saddles that lead to the products, and those were at most 0.5 eV lower.", "As a test of the program alone, VASP made r²SCAN+rVV10 single points on the same structures for 1099 steps of smaller fragments without spin. Its barriers differed from our DFT code's by a mean 0.004 eV (0.6% of their mean size), and by at most 0.03."], "outcome": "The top is a saddle that was converged on DFT's forces, with a negative curvature along its mode. DFT relaxations from its two sides gave the structures before and after it. Those could stop at 0.05 eV/Å, so either may be a shelf and no true minimum.", "top_above_the_reactants_eV": {"rev-vdW-DF2": 1.59, "r²SCAN+rVV10": 1.66, "optB88-vdW": 1.62, "RPBE": 1.56, "range": "0.10 eV, 6% of their mean size (0.07 eV without RPBE)"}, "reaction_energy_eV": {"rev-vdW-DF2": 0.78, "r²SCAN+rVV10": 0.89, "optB88-vdW": 0.83, "RPBE": 0.71, "range": "0.18 eV, 22% of their mean size (0.11 eV without RPBE)", "signs": "agree"}, "rates": {"about": "By transition-state theory, at kT/h over the highest in free energy of the top and the two sides, with no tunnelling, diffusion or count of equivalent paths. Where two fragments meet, a constant is per site, and is to be multiplied by both coverages. The adsorbate's atoms vibrate harmonically on a rigid slab, with imaginary modes and those under 50 cm⁻¹ raised to that, which understates the entropy of what is loosely bound.", "°C": [200, 300, 400], "forward": {"rev-vdW-DF2_zero_point_change_to_the_top_eV": -0.11, "rev-vdW-DF2_prefactor_over_the_top_at_300_°C_per_s": "1.8e+13", "log10_rate_constant_per_s": {"rev-vdW-DF2": [-2.6, 0.3, 2.3], "r²SCAN+rVV10": [-3.4, -0.4, 1.7], "optB88-vdW": [-2.9, 0.0, 2.1], "RPBE": [-2.2, 0.6, 2.5], "range": [1.2, 1.0, 0.8], "range_without_RPBE": [0.8, 0.7, 0.6]}}, "backward": {"rev-vdW-DF2_zero_point_change_to_the_top_eV": -0.05, "rev-vdW-DF2_prefactor_over_the_top_at_300_°C_per_s": "5.9e+12", "log10_rate_constant_per_s": {"rev-vdW-DF2": [4.6, 6.1, 7.2], "r²SCAN+rVV10": [5.0, 6.4, 7.4], "optB88-vdW": [4.9, 6.3, 7.3], "RPBE": [4.3, 5.8, 6.9], "range": [0.7, 0.6, 0.5], "range_without_RPBE": [0.4, 0.3, 0.2]}}}, "in_rev-vdW-DF2": {"apart": {"Ta(NH2)F4*": "Ta to 1 N and 4 Ta; F to 1 Ta (×2); N to 1 Ta", "Ta(HF)(NH)F3*": "Ta to 1 N and 4 Ta; F to 1 Ta; N to 2 Ta"}, "along_the_path": {"before": {"eV_against_the_top_on_the_structures_mesh": -1.58, "parting_N6–H7_Å": 1.03, "forming_F3–H7_Å": 2.73, "bonded": "Ta to 1 N and 4 Ta; F to 1 Ta (×2); N to 1 Ta"}, "top": {"eV_against_the_top_on_the_structures_mesh": 0.0, "parting_N6–H7_Å": 1.94, "forming_F3–H7_Å": 0.96, "bonded": "Ta to 1 N and 4 Ta; F to 1 Ta (×2); N to 1 Ta"}, "after": {"eV_against_the_top_on_the_structures_mesh": -0.38, "parting_N6–H7_Å": 2.77, "forming_F3–H7_Å": 0.98, "bonded": "Ta to 1 N and 4 Ta; F to 1 Ta (×2); N to 2 Ta"}}, "at_the_top": {"bonds_to_the_slab_Å": {"Ta1–N(s)": [2.25], "Ta1–Ta(s)": [2.82, 3.04, 3.26, 3.34], "F2–Ta(s)": [2.11], "F5–Ta(s)": [2.1], "N6–Ta(s)": [2.01]}, "own_bonds_Å": {"Ta1–F2": 2.1, "Ta1–F3": 2.46, "Ta1–F4": 1.89, "Ta1–F5": 2.14, "Ta1–N6": 2.07, "F3–H7": 0.96, "N6–H8": 1.03}, "bader_charge_e": -1.05, "bader_charges_e": {"Ta1": 2.08, "F2": -0.73, "F3": -0.71, "F4": -0.65, "F5": -0.71, "N6": -1.4, "H7": 0.69, "H8": 0.37}, "work_function_eV": {"clean": 4.28, "with_it": 4.64}, "d_band_centre_of_the_bonded_atoms_when_clean_eV": 0.9, "largest_move_of_a_slab_atom_Å": 0.25, "wavenumbers_cm-1": "189i 72 91 105 120 141 152 174 199 218 250 262 324 384 399 434 511 558 592 622 746 847 3314 3354", "structure_Å": "Ta1 0.00 0.00 1.39; F2 -2.09 0.00 1.27; F3 -1.04 0.52 3.56; F4 1.55 0.06 2.45; F5 -0.69 -2.02 1.56; N6 -0.42 2.03 1.52; H7 -1.33 1.30 3.07; H8 -0.03 2.59 2.28; Ta(s) 0.89 0.23 -1.28; Ta(s) -2.52 0.19 -0.79; Ta(s) -0.39 -2.37 -0.49; Ta(s) -0.31 2.73 -0.36; N(s) 1.30 -1.29 0.08"}}, "run_times": ["a search for a fragment's poses with the learned potential PET-MAD (104 atoms): 631 s on 16 vCPUs (AMD EPYC).", "a search for a step's saddles with the learned potential PET-MAD (104 atoms): 2,722 s on 16 vCPUs (AMD EPYC).", "rev-vdW-DF2 search for a saddle and its ends in our DFT code, with the learned potential PET-MAD choosing the steps, 2 runs (104 atoms): 2,853 to 4,752 s each on 16 vCPUs (AMD EPYC, Intel Xeon).", "rev-vdW-DF2 relaxation of a slab in our DFT code (96 atoms): 72 s on 16 vCPUs (AMD EPYC).", "rev-vdW-DF2 single point on a slab in our DFT code, with a search for lower electronic states, 3 runs (96 to 104 atoms): 51 to 1,028 s each on 16 vCPUs (AMD EPYC, Intel Xeon).", "r²SCAN+rVV10 single point on a slab in our DFT code, with a search for lower electronic states, 2 runs (96 to 104 atoms): 514 to 1,257 s each on 16 vCPUs (Intel Xeon).", "optB88-vdW single point on a slab in our DFT code, with a search for lower electronic states, 2 runs (96 to 104 atoms): 78 to 133 s each on 16 vCPUs (AMD EPYC, Intel Xeon).", "RPBE single point on a slab in our DFT code, with a search for lower electronic states, 2 runs (96 to 104 atoms): 124 to 153 s each on 16 vCPUs (Intel Xeon).", "searches for saddles and their ends with a learned potential, and not DFT (104 atoms): 43 s on one shared H100.", "rev-vdW-DF2 force constants of an adsorbate by finite differences in our DFT code, 2 runs (104 atoms): 653 to 1,256 s each on 16 vCPUs (AMD EPYC, Intel Xeon)."]}